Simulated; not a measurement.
{"formula": "SiC", "space_group": "P6_3mc", "property": "point defect", "of": {"defect": "B on Si's site"}, "method": {"name": "DD-RSH-CAM supercell at one k-point, with the atoms relaxed from where r²SCAN left them after a search in PBEsol, and corrected for its size, with r²SCAN's changes of energy in a larger supercell of 156 atoms", "program": "VASP 6.6.1, with our DFT code for the band gap and the permittivities, and pydefect 0.10.1 for the correction", "known_error": "Four deep acceptors' levels were 0.4 to 1.2 eV deeper than measured; those tests had no larger supercell and no relaxation in the hybrid."}, "notes": ["Charges from +1 to −1 were calculated, in a supercell of 64 atoms whose images lie 9.6 Å apart. There, at one mean-value k-point, away from Γ, VASP relaxed eight defect structures with PBEsol, and then, with r²SCAN, the best at each charge that the defect held. A relaxation stops, often at its first step in the second functional, once it is predicted to gain under 4 meV more in the first or 8 meV in the second, and that gain is counted. One that runs out of steps may have up to 50 meV left. The size correction (after Kumagai and Oba) uses a static permittivity of 9.6 to 10.7 by axis.", "The remaining notes are on the crystal's structure and ground state.", "The gap in r²SCAN is typically 20 to 30% too narrow, by our tests."], "caution": "Some of these results are doubtful; see the notes after them.", "values": {"stable_charges": null, "transition_levels": null}, "structure": {"cell": {"a": 3.075, "c": 5.048}, "sites": [["Si", "2b", "1/3", "2/3", 0], ["C", "2b", "1/3", "2/3", 0.3758]], "relaxed_in": "r²SCAN", "starting_structure": "a measured one from the Crystallography Open Database"}, "ground_state": {"method": "r²SCAN", "program": "our DFT code", "energy_above_hull_meV_per_atom": 0, "magnetic_order": "none"}, "notes_on_the_results": {"notes": ["VASP then relaxed the perfect cell and two of the defect's structures in DD-RSH-CAM, on the same lattice. The perfect cell's atoms hardly moved. The valence-band top is the perfect cell's highest level, moved by r²SCAN's step from its k-point to the true top, and the gap of 3.4 eV is DD-RSH-CAM's by our DFT code. DD-RSH-CAM's share of exact exchange falls from 100% at short range to 15% at long range, which is the inverse of the crystal's electronic permittivity, and is half way between at 0.3 Å.", "With r²SCAN, VASP also relaxed the states that are stable or nearly so in a larger supercell, of 156 atoms whose images lie 12.2 Å apart, and corrected them likewise. That changed their energies by −0.04 eV at −1. DD-RSH-CAM wasn't run in that cell, and its energies at those charges are given the same changes.", "Its levels in DD-RSH-CAM aren't settled, since at a charge of 0 a carrier has a wide orbital, which in so small a cell gains up to 0.3 eV too much by exchange with itself.", "Counting from the valence-band top, the study from r²SCAN's energies, in HSE06's gap of 3.2 eV, has (0/−1) shallow, about 0.16 eV from the valence-band top by a hydrogen-like model.", "These further numbers aren't settled. By DD-RSH-CAM's own states, at 0 and −1, (0/−1) lies 0.48 eV above the valence-band top. The energy of so spread a hole depends on the cell. At its one k-point, the perfect crystal's highest filled level lies 0.21 eV below the valence-band top, and the hole gains up to 0.32 eV by exchange with itself.", "Another form of this crystal is 4 meV per atom lower, so this one may be unstable to a distortion that this supercell can't hold.", "The remaining notes are on the crystal's structure and ground state.", "Another structure of this formula is level with the crystal within the error of its estimate. The estimate rests on a stored DFT result in VASP's r²SCAN, shifted by a fit to the scale of our DFT code's r²SCAN. Only the shift depends on a structure that a learned potential relaxed."]}, "run_times": {"this_property": ["Our DFT code, r²SCAN DFPT permittivity and Born charges with their ground state (4 atoms, 320 k-points, 320-point k-mesh for the density and further k-points of its own for the field's response): 9 s on 4 vCPUs (AMD EPYC).", "Our DFT code, RPA@r²SCAN dielectric matrix at one q-point with its ground state (4 atoms, 18 k-points, 371 empty bands, 150 eV screening cutoff): 3 s on 4 vCPUs (AMD EPYC).", "Our DFT code, DD-RSH-CAM single point (4 atoms, 320 k-points): 5 s on 16 vCPUs (AMD EPYC).", "Our DFT code, DD-RSH-CAM's screened stand-in single point with band energies (4 atoms, 320 k-points, bands at 1 k-point): 9 s on 16 vCPUs (AMD EPYC).", "Our DFT code, r²SCAN single point (4 atoms, 320 k-points): 3 s on 4 vCPUs (AMD EPYC).", "Our DFT code, HSE06 single point with band energies (4 atoms, 320 k-points, bands at 1 k-point): 7 s on 16 vCPUs (AMD EPYC).", "Our DFT code, r²SCAN single point with band energies (4 atoms, 600 k-points, bands at 4 k-points): 3 s on 4 vCPUs (AMD EPYC).", "Our DFT code, r²SCAN DFPT Γ-point phonons, permittivity and Born charges with their ground state (4 atoms, 320 k-points, 320-point k-mesh for the density and further k-points of its own for the field's response): 12 s on 4 vCPUs (AMD EPYC).", "pydefect, finite-size charge corrections, 9 runs: 1 to 2 s each on 4 vCPUs (AMD EPYC), summing to 17 s.", "Its runs, timed or not, include those on the perfect crystal, and the semilocal search for the defect's structures."]}}